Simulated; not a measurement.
{"formula": "SrMn2CrF8", "space_group": "Cmmm", "property": "dielectric response", "method": {"name": "r²SCAN+U (U = 1.7 eV on Mn and 1 eV on Cr) finite displacements for the vibrations and the Born charges, by forces and Berry phases, and HSE06 perturbation theory for the electronic permittivity, at 0 K, in its magnetic order", "program": "dft", "known_error": "In our tests of this method on magnetic insulators in which HSE06 gave a value, most of them with a U, the electronic permittivity was typically 5% from the measured one (12 crystals, whose mean errors reached 10%), and the static one typically 7% (15, many measured at room temperature, whose mean errors reached 21%)."}, "notes": ["Perturbation theory here doesn't take r²SCAN with spin, so the electronic permittivity is HSE06's, on the same structure.", "The indices and the reflectance, at normal incidence, hold well below the gap and above the vibrations, and the polarisability is by Clausius and Mossotti's relation. A single permittivity is a mean over directions, and the single index and the reflectance follow from the mean electronic permittivity. The principal indices are listed lowest first, and the birefringence is their spread.", "Tensors have x along a and y in the plane of a and b, and a Born tensor is that of the atom at its site's listed position, with a row for each direction of the field. An element's sites are numbered in the structure's order.", "The listed frequencies are harmonic, at Γ and transverse, with each degenerate set given once. Stability away from Γ wasn't calculated.", "The remaining notes are on the crystal's structure and ground state.", "In our tests on five chlorides and bromides, the gap in r²SCAN with a U was up to 1.5 eV too narrow. We have tested no fluoride, whose gap may be several eV too narrow.", "r²SCAN+U can choose the wrong magnetic order, or give one to a crystal that really has none."], "caution": "Some of these results are doubtful; see the notes after them.", "values": {"static_permittivity": 7.96, "electronic_permittivity": 2.19, "ionic_permittivity": 5.78, "refractive_index": 1.48, "principal_refractive_indices": [1.465, 1.468, 1.505], "birefringence": 0.039, "reflectance_below_the_gap": 0.037, "electronic_polarisability_Å3_per_formula_unit": 11.9, "static_permittivity_tensor": [[11.3, 0, 0], [0, 6.65, 0], [0, 0, 5.95]], "electronic_permittivity_tensor": [[2.15, 0, 0], [0, 2.15, 0], [0, 0, 2.26]], "born_charges_e": [{"site": "Sr", "mean": 2.46, "tensor": [[2.16, 0, 0], [0, 2.42, 0], [0, 0, 2.81]]}, {"site": "Mn", "mean": 2.31, "tensor": [[2.38, 0, 0], [0, 1.97, 0], [0, 0, 2.58]]}, {"site": "Cr", "mean": 2.18, "tensor": [[2.22, 0, 0], [0, 2.06, 0], [0, 0, 2.25]]}, {"site": "F1", "mean": -1.2, "tensor": [[-0.76, 0, 0], [0, -1.44, 0], [0, 0, -1.39]]}, {"site": "F2", "mean": -1.16, "tensor": [[-0.71, 0, 0], [0, -1.52, 0], [0, 0, -1.24]]}, {"site": "F3", "mean": -1.14, "tensor": [[-1.55, 0, 0.17], [0, -0.63, 0], [0.16, 0, -1.24]]}], "infrared_active_frequencies_cm-1": [52, 95, 99, 147, 164, 168, 193, 243, 261, 265, 269, 311, 313, 334, 366, 427, 457], "permittivity_that_each_adds": [2.0, 0.19, 0.0, 0.01, 0.5, 0.25, 0.52, 0.15, 0.19, 0.74, 0.12, 0.43, 0.17, 0.06, 0.11, 0.29, 0.06], "other_optical_frequencies_cm-1": [27, 108, 117, 125, 148, 176, 188, 203, 249, 254, 280, 335, 337, 364, 408, 468], "highest_polar_longitudinal_frequency_cm-1": 529}, "structure": {"cell": {"a": 7.025, "b": 7.389, "c": 6.79}, "sites": [["Sr", "2a", 0, 0, 0], ["Mn", "4l", 0, 0.5, 0.2631], ["Cr", "2d", 0, 0, 0.5], ["F", "4i", 0, 0.327, 0], ["F", "4j", 0, 0.3159, 0.5], ["F", "8o", 0.1983, 0, 0.2843]], "relaxed_in": "r²SCAN+U (U = 1.7 eV on Mn and 1 eV on Cr)", "starting_structure": "a calculated one from the Alexandria database"}, "ground_state": {"method": "r²SCAN+U", "program": "dft", "energy_above_hull_meV_per_atom": 78, "magnetic_order": "antiferromagnetic"}, "notes_on_the_results": {"notes": ["Of the 5.78 that the ions add to the mean permittivity, 2.00 comes from the vibration at 52 cm⁻¹ (kinetic energy 47% F and 46% Sr), 0.74 from that at 265 cm⁻¹ (73% F and 24% Mn) and 0.52 from that at 193 cm⁻¹ (62% Cr and 22% F). The polar vibrations' mean frequency, weighted by what each adds and taken over inverse squares, is 83 cm⁻¹.", "The lowest optical vibration's kinetic energy is 100% F, and the highest one's 97% F.", "The lowest vibration at Γ, at 27 cm⁻¹, is too near zero to tell whether the crystal would distort.", "The structure's symmetry forbids piezoelectricity.", "For comparison, the crystal was relaxed again and calculated wholly in PBEsol, with a U of 2.8 eV on Cr and 3.9 eV on Mn. Its volume there is 0.1% smaller. Its gap on the k-mesh is then 1.96 eV. That gives a mean electronic permittivity of 2.40 and a static one of 7.78, with the lowest vibration at 37 cm⁻¹. That relaxation, and any run in PBEsol with phonons or Berry phases, count in this record's times, but not in its values."]}, "run_times": {"this_property": ["r²SCAN+U finite-difference Γ-point phonons with their ground state (24 atoms, 48 k-points, spin-polarised): 2.2 min on 16 vCPUs (AMD EPYC).", "r²SCAN+U single point with Berry-phase polarisation, 18 runs (24 atoms, 108 k-points, spin-polarised): 15 to 74 s each on 16 vCPUs, summing to 10 min.", "HSE06 single point (24 atoms, 16 k-points, spin-polarised): 4.0 min on 16 vCPUs (Intel Xeon).", "HSE06 DFPT permittivity and Born charges with their ground state (24 atoms, 16 k-points, further k-points of its own for the field's response, spin-polarised): 2.6 min on 32 vCPUs (AMD EPYC).", "PBEsol+U single point, 4 runs (24 atoms, spin-polarised): from 10 s (16 k-points, light settings) to 27 s (30 k-points) on 4 vCPUs (Intel Xeon), summing to 75 s.", "PBEsol+U single point (24 atoms, 144 k-points, spin-polarised): 13 s on 16 vCPUs (Intel Xeon).", "PBEsol+U search for the lowest filling of the orbitals, 2 runs (24 atoms, 8 k-points, spin-polarised, light settings): 18 to 25 s each on 4 vCPUs (Intel Xeon).", "PBEsol+U relaxation (24 atoms, 30 k-points, spin-polarised, 4 steps): 18 s on 16 vCPUs (Intel Xeon).", "PBEsol+U single point with band energies, 2 runs (24 atoms, 144 k-points, spin-polarised): 24 s (bands at 39 k-points) and 24 s (bands at 9 k-points) on 16 vCPUs (Intel Xeon).", "PBEsol+U DFPT Γ-point phonons, permittivity and Born charges with their ground state (24 atoms, 48 k-points, further k-points of its own for the field's response, spin-polarised): 78 s on 16 vCPUs (AMD EPYC).", "Together these used 6.5 vCPU-hours."]}}